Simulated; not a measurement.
{"title": "I• breaking the Si–Si back bond of (*Si)₃SiI, on Si(111), with one H on each top Si atom", "sort": "a radical's attack on a back bond", "process": "chemical etching, by neutral molecules or atoms in a vacuum, with no ions, light or solvent", "equation": "(*Si)₃SiI + I(g) → (*Si)₂SiI₂ + *Si•", "notation": "A star marks an atom that is bound to the rest of the solid, a dot a dangling bond, and (g) one molecule or atom in the gas.", "surface": "Si(111), with one H on each top Si atom. On the reacting Si atom, I took the place of H.", "molecules": ["I, iodine atom"], "series": [{"series": "A radical breaks one of a surface atom's bonds (the etchant: I; the atom's end groups: I; the atom's bonds to the solid: 3; the atom that the radical attacks: the reacting one; the kind of bond: one to the solid)", "what_changes": "the surface and its site, and where an atom has unlike bonds the one that breaks", "here": "Si(111), with one H on each top Si atom; site 1; (*Si)₃SiI; bond to *Si (a back bond)"}, {"series": "A radical breaks one of a surface atom's bonds (the etchant: I; the surface: Si(111), with one H on each top Si atom; the site: 1; the atom's end groups at first: I; the atom that the radical attacks: the reacting one; the kind of bond: one to the solid; the earlier steps' gas: HI)", "what_changes": "the number of earlier steps on that atom", "here": "0, (*Si)₃SiI, bond to *Si (a back bond)"}, {"series": "A radical breaks one of a surface atom's bonds (the etchant: X; the surface: Si(111), with one H on each top Si atom; the site: 1; the bond: to *Si (a back bond); the atom's end groups: X; the atom's bonds to the solid: 3; the atom that the radical attacks: the reacting one)", "what_changes": "the halogen X", "here": "I"}], "method": {"slab": "The slab was cut from the bulk crystal, with 3 bilayers and an H-capped back. The lowest bilayer and its H are held. For this record DFT relaxed all but the 27 held atoms of the slab's 72 (Si₅₄H₁₇I), in a periodic cell of 11.53 by 11.53 Å at 120° (1.15 nm²) that is 27.5 Å high.", "dft": "Plane-wave PAW DFT in our DFT code, with a cutoff of 510 eV (around which the plane waves fade out), a 2×2 mesh of k-points shifted from Γ by 0.5 and 0.5 of a step, Gaussian smearing of 0.01 eV and a dipole correction. Each gas is one molecule in a box, at the same cutoff. Structures were converged on r²SCAN+rVV10's own forces, to 0.03 eV/Å unless a doubt says otherwise, by our optimiser, in which a learned potential only chooses the next point. Each energy is then a single point with a search for lower electronic states, magnetic ones included. The values in HSE06-D3(BJ), rev-vdW-DF2 and RPBE are such single points on r²SCAN+rVV10's structures, and not those methods' own minima or saddles. RPBE has no dispersion term, so can put a state that dispersion binds, as it does a large adsorbed molecule, far too high. VASP 6.6.1 repeated r²SCAN+rVV10's single points, with its own PAW datasets and a cutoff of 600 eV.", "search": "Paths were searched with the potential PET-MAD (PET-MAD-S 1.6, learned from r²SCAN without spin), with D3(BJ) added. From 3 choices of reacting atoms it relaxed 104 poses with the bonds half made, tried to climb from 15 of them to saddles, and drove the bonds from 26 other starts, and found 4 paths, repeats included. 3 of the lowest paths were then tried in DFT. The record gives one that runs downhill from the gas if there is one, and otherwise the lowest, preferring those without side reactions. A lower path, or another reaction altogether, may exist. Any barrier between the gas and the path's start wasn't searched for in DFT. Beside those counts, a second search from 29 new starts, with another learned potential, offered DFT one further path. Paths that begin after some other reaction were refused. That was so for 28 of the first search's tries, so another reaction may come first. The lowest product was also sought by a second search, from new starts. Products with no other broken bond were also sought from every side of the bond. A further try sought open lines along which to lead the etchant to the bond, but none looked promising in PET-MAD, so DFT followed none.", "clusters": "A value “on a cluster” is the slab's in HSE06-D3(BJ), plus the named method's less HSE06-D3(BJ)'s on H15I2Si7, which is cut from each structure around the reacting atoms, with H on its 13 cut bonds. A gas is its own cluster. Those runs are our DFT code's, all-electron and scalar-relativistic, with the functionals in x2c-TZVPPall with added diffuse functions, and with no counterpoise correction. CCSD(T) is on restricted Hartree–Fock orbitals, with a frozen core and frozen natural orbitals, in x2c-TZVPPall, and MP2 adds the step to x2c-QZVPPall with diffuse functions, without extrapolating. Whatever the cluster leaves out, such as most of a molecule's binding by dispersion, stays the hybrid's.", "zero_point_terms": "They are harmonic, from the vibrations of 11 atoms at and around the reacting bonds, with all the others held.", "warnings": "The optimiser's points go through the program's interface for dynamics, which can warn of a trajectory's energy whenever the search jumps to an unrelated structure. A real change of electronic state at a given structure shows against its single point, and is then listed as a doubt."}, "known_errors": ["For five abstractions of H from silanes and germane by H or Br atoms in the gas, whose measured activation energies are 0.03 to 0.22 eV, r²SCAN+rVV10 and HSE06-D3(BJ) gave no barrier, and CCSD(T) on r²SCAN+rVV10's paths was 67% too low, so all missed our mark. The highest step of one atom's removal didn't predict the measured activation energies of eight whole etches of Si and SiO₂, and missed our mark. Three of those, all by halogens or their atoms, had a stage for which no path to a stable product was found, and the other five were off by 0.8 eV on average (about 80%).", "In a random 44 steps with a whole barrier, a harder search from another seed moved that by a mean 0.04 eV (3%), and lowered no highest saddle by over 0.05 eV, but in two it found only a barrier 0.3 or 0.5 eV (5 or 48%) higher. Of eight with a partial or stray path, it lowered one by 1.05 eV (75% of those barriers' mean). Of 11 with no barrier, it gave a saddle in one. ", "Energies are electronic ones, extrapolated to no smearing, with no zero-point, thermal or entropy terms and no spin–orbit coupling. They hold for this slab and coverage, and the slab's size wasn't varied for this case."], "doubts": ["Semilocal DFT spreads an unpaired electron too widely, which usually lowers a radical's barriers, and can remove them.", "Spin–orbit coupling is left out. It lowers a free halogen atom more than a bound one, so energies from the gas are too low, slightly for Cl and most for I.", "Some of these results are doubtful; see the notes after them."], "reacting_bonds": {"mechanism_searched": "The radical binds to the reacting Si atom, and the bond parts. An attack on the bond's other atom is another step.", "site_and_mechanism": "directly", "bonds_to_form": ["Si46–I73"], "bonds_to_break": ["Si46–Si37"]}, "outcome": "No stable product was found. The atoms were dragged into the product's bonding, and fell out of it when they were let go.", "values": [{"quantity": "barrier", "definition": "No saddle was found, in r²SCAN+rVV10. The other methods didn't test that.", "eV": null}, {"quantity": "adsorption energy", "definition": "The energy of the path's start less that of the reactants apart. It's negative where the gas binds, before it reacts. Only places near the reacting sites were searched.", "eV": {"r²SCAN+rVV10": -0.48, "CCSD(T) on a cluster": -0.32, "HSE06-D3(BJ)": -0.53, "rev-vdW-DF2": -0.55, "RPBE": -0.23, "ωB97M-V on a cluster": -0.35, "r²SCAN+rVV10 in VASP": -0.47}, "agreement": "The slab's 3 methods with dispersion agree on the sign, and span 0.07 eV, or 15% of r²SCAN+rVV10's value. RPBE, without dispersion, has the same sign as r²SCAN+rVV10.", "zero_point_term_to_add_eV": {"r²SCAN+rVV10": 0.0}}], "states": {"about": "All of these are r²SCAN+rVV10's, unless a key names another method. An atom's number is its place in the cell, and a bonded neighbour is any atom within about 1.3 times the sum of the covalent radii, which at a saddle can be a mere contact. Energies count from the surface before the step, with any arriving gas far away. Stiff vibrations are the harmonic ones above 1300 cm⁻¹, of the atoms around the reacting bonds alone. Bader's charges are left out where their basins were doubtful, and on a slab with covalent bonds between like atoms, where their signs can mislead. Löwdin's are on another scale, and are too positive by the electrons that their orbitals miss, as their mean shows. Atoms' moments are Hirshfeld's. A slab's gap and edges are those of the whole thin slab at its k-points, surface states and underside included, so they aren't the material's own. Those points omit Γ, so they can overstate even the slab's gap, and serve only to compare states. The dipole is the whole cell's, and is positive where its positive end is on top.", "in_order": [{"state": "the surface before the step", "is": "a minimum", "lengths_Å": {"Si46–Si37": 2.34}, "stiff_vibrations_per_cm": [2154, 2156], "bonded_neighbours_Å": {"Si37": "Si46 2.34, Si50 2.35, Si49 2.35, Si31 2.35", "Si46": "Si37 2.34, Si45 2.34, Si43 2.34, I72 2.48"}, "loewdin_charges_e": {"Si37": 0.02, "Si46": 0.19, "mean of all atoms": 0.04}, "gap_eV": {"r²SCAN+rVV10": 1.42, "HSE06-D3(BJ)": 1.85}, "band_edges_from_the_vacuum_eV": {"r²SCAN+rVV10": {"highest_filled": -5.21, "lowest_empty": -3.79}, "HSE06-D3(BJ)": {"highest_filled": -5.46, "lowest_empty": -3.62}}, "dipole_e_Å": -0.11}, {"state": "the arriving gas", "is": "an atom of I", "bonded_neighbours_Å": {"I73": "none"}, "loewdin_charges_e": {"I73": 0.01, "mean of all atoms": 0.01}, "moments_muB": {"molecule": 1.0, "I73": 1.0}}, {"state": "the path's start", "is": "a minimum", "energy_eV": -0.48, "lengths_Å": {"Si46–I73": 4.92, "Si46–Si37": 2.35}, "stiff_vibrations_per_cm": [2156, 2158], "bonded_neighbours_Å": {"Si37": "Si50 2.35, Si49 2.35, Si46 2.35, Si31 2.35", "Si46": "Si45 2.34, Si43 2.34, Si37 2.35, I72 2.51", "I73": "I72 3.26"}, "loewdin_charges_e": {"Si37": 0.02, "Si46": 0.17, "I73": -0.21, "mean of all atoms": 0.04}, "moments_muB": {"cell": 1.0, "I73": 0.69, "I72": 0.23}, "gap_eV": {"r²SCAN+rVV10": 0.48, "HSE06-D3(BJ)": 0.92}, "dipole_e_Å": -0.45, "other_bonds_since_the_reactants": "I72–I73 formed"}, {"state": "the path's end", "is": "no minimum, but the point to which the atoms were dragged", "energy_eV": 0.48, "lengths_Å": {"Si46–I73": 2.6, "Si46–Si37": 3.03}}]}, "structures": {"about": "Positions in Å of the reacting groups and the atoms that hold them, with the vacuum along +z. The minima and saddles are r²SCAN+rVV10's. The slab is periodic in its plane, so two bonded atoms may be printed a cell apart.", "the path's start": "Si31 5.77 5.55 11.41; Si37 5.79 5.56 13.76; Si43 1.90 5.56 13.76; Si45 3.84 2.19 13.77; Si46 3.84 4.43 14.44; Si49 7.70 4.43 14.54; Si50 5.77 7.77 14.54; I72 3.96 4.50 16.95; I73 1.50 3.08 18.56"}, "notes_on_the_results": {"doubts": ["Another proposed path, which might be lower, came to nothing in DFT. The etchant had already reacted where the path began.", "The program warned of the electronic state or energy of the path's end (changed spin)."]}, "run_times": ["r²SCAN+rVV10 relaxation in our DFT code, with the learned potential PET-MAD choosing the steps, 5 runs (72 to 73 atoms): 63 to 6,304 s each on 16 vCPUs (AMD EPYC, Intel Xeon).", "r²SCAN+rVV10 single point in our DFT code, with a search for lower electronic states, 7 runs (72 to 73 atoms): 47 to 585 s each on 16 vCPUs (AMD EPYC, AMD EPYC 9755, Intel Xeon).", "search for the step's paths with the learned potential PET-MAD and D3(BJ) (73 atoms): 2,165 s on 16 vCPUs (AMD EPYC).", "starts for a second search with the learned potential PET-MAD and D3(BJ) (73 atoms): 107 s on 8 vCPUs (Intel Xeon).", "searches for saddles and their ends with a learned potential, and not DFT (73 atoms): 43 s on one shared H100.", "single points on a second search's paths with the learned potential PET-MAD and D3(BJ) (73 atoms): 19 s on 4 vCPUs (AMD EPYC).", "r²SCAN+rVV10 relaxation of a molecule in our DFT code, with the learned potential PET-MAD choosing the steps (1 atoms): 49 s on 8 vCPUs (AMD EPYC).", "r²SCAN+rVV10 single point of a molecule in our DFT code, with a search for lower electronic states (1 atoms): 74 s on 8 vCPUs (AMD EPYC).", "r²SCAN+rVV10 search for saddles and their ends in our DFT code, with the learned potential PET-MAD choosing the steps (73 atoms): 9,440 s on 16 vCPUs (AMD EPYC).", "search for the lowest product with the learned potential PET-MAD and D3(BJ) (73 atoms): 161 s on 16 vCPUs (Intel Xeon).", "first guesses at the step's saddles with the learned potential PET-MAD and D3(BJ) (73 atoms): 208 s on 16 vCPUs (AMD EPYC).", "relaxations with a learned potential, and not DFT (73 atoms): 29 s on one shared H100.", "rev-vdW-DF2 single point of a molecule in our DFT code, with a search for lower electronic states (1 atoms): 57 s on 8 vCPUs (AMD EPYC).", "RPBE single point of a molecule in our DFT code, with a search for lower electronic states (1 atoms): 26 s on 8 vCPUs (AMD EPYC).", "HSE06-D3(BJ) single point of a molecule in our DFT code, with a search for lower electronic states (1 atoms): 38 s on 8 vCPUs (AMD EPYC).", "rev-vdW-DF2 single point in our DFT code, with a search for lower electronic states, 2 runs (72 to 73 atoms): 47 to 54 s each on 16 vCPUs (AMD EPYC).", "RPBE single point in our DFT code, with a search for lower electronic states, 2 runs (72 to 73 atoms): 44 to 45 s each on 16 vCPUs (AMD EPYC).", "HSE06-D3(BJ) single point in our DFT code, with a search for lower electronic states, 2 runs (72 to 73 atoms): 16 s each on one H100.", "r²SCAN+rVV10 force constants by finite differences in our DFT code (1 atoms): 93 s on 8 vCPUs (AMD EPYC).", "r²SCAN+rVV10 force constants by finite differences in our DFT code, 2 runs (72 to 73 atoms): 763 to 866 s each on 16 vCPUs (AMD EPYC, Intel Xeon).", "search for open lines to the bond with the learned potential PET-MAD and D3(BJ) (73 atoms): 167 s on 16 vCPUs (AMD EPYC).", "search for an intact product with the learned potential PET-MAD and D3(BJ) (73 atoms): 476 s on 16 vCPUs (AMD EPYC).", "single points of a molecule or a capped cluster in HSE06-D3(BJ), ωB97M-V, r²SCAN+rVV10, in a triple-zeta basis, in our DFT code, 3 runs (1 to 24 atoms): 7 to 148 s each on 8 vCPUs (AMD EPYC, AMD EPYC 9755).", "CCSD(T) of a molecule or a capped cluster in a triple-zeta basis, with MP2 in a quadruple-zeta one, in our DFT code (23 atoms): 246 s on 16 vCPUs (Intel Xeon).", "CCSD(T) of a molecule or a capped cluster in a triple-zeta basis, with MP2 in a quadruple-zeta one, in our DFT code (1 atoms): 23 s on 8 vCPUs (Intel Xeon).", "CCSD(T) of a molecule or a capped cluster in a triple-zeta basis, with MP2 in a quadruple-zeta one, in our DFT code (24 atoms): 915 s on 32 vCPUs (AMD EPYC)."]}